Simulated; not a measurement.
{"formula": "TeO2", "space_group": "P4_12_12", "property": "a dopant's or impurity's charge states, levels and formation energy", "of": {"defect": "Hf on Te's site"}, "series": ["Guests on Te's site in TeO2 (P4_12_12)", "Hf on Te's site in different crystals"], "results": {"r²SCAN": {"method": {"name": "r²SCAN supercell at one k-point, searched from several starting structures in PBEsol, corrected for its size, and set against HSE06's band edges", "program": "VASP 6.6.1 for the supercells and the alignment of the band edges, and our DFT code for the host's permittivities, gap in HSE06 and competing phases, with our own scripts for the search, the relaxations and the size correction", "known_error": "As it's run here, against 33 measured levels of 4d and 5d metals on a site (21 in Si or Ge), this method was 0.18 eV off on average, or 14% of the gap (35% at worst), and mostly too high, where guessing mid-gap is 26% off. Any that it didn't find in the gap (5) count as at its edge. That passed our mark. The tests of the method as it's run here weren't blind: the calculation, and our rules for which values count, were refined after results on those cases had been seen, though nothing was fitted to them. Formation energies were checked only for 8 interstitial 3d metals in Si, and were 0.43 eV (16%) from measured ones on average, and mostly too low.", "formation_energies": "They are VASP's, and aren't shifted to our DFT code's, since no repeat in that code gave one. Only one of the host's elements is set by our DFT code's formation energy of the host. VASP's PAW files here are lighter, and on 247 binary compounds such files' formation energies differed from our DFT code's by 2% on average, but by up to 0.6 eV an ion in oxides."}, "values": {"stable_charges": null, "transition_levels": null, "formation_energy_with_fermi_level_at_valence_band_top_eV": null, "formation_energy_with_fermi_level_in_mid_gap_eV": null}}, "HSE06": {"method": {"name": "HSE06 supercell at one k-point, with the atoms relaxed from where r²SCAN left them after a search in PBEsol, and corrected for its size", "program": "Our DFT code, after the semilocal runs in VASP 6.6.1, with our own scripts for the search, the relaxations and the size correction", "known_error": "As it's run here, against 33 measured levels of 4d and 5d metals on a site (21 in Si or Ge), this method was 0.12 eV off on average, or 10% of the gap (32% at worst), and mostly too high, where guessing mid-gap is 26% off. Any that it didn't find in the gap (6) count as at its edge. That passed our mark. The tests of the method as it's run here weren't blind: the calculation, and our rules for which values count, were refined after results on those cases had been seen, though nothing was fitted to them."}, "values": {"stable_charges": null, "transition_levels": null}}, "DD-RSH-CAM": {"method": {"name": "DD-RSH-CAM supercell at one k-point, with the atoms relaxed from where r²SCAN left them after a search in PBEsol, and corrected for its size", "program": "Our DFT code, after the semilocal runs in VASP 6.6.1, with our own scripts for the search, the relaxations and the size correction", "known_error": "As it's run here, against 31 measured levels of 4d and 5d metals on a site (21 in Si or Ge), this method was 0.17 eV off on average, or 13% of the gap (32% at worst), and mostly too high, where guessing mid-gap is 25% off. Any that it didn't find in the gap (6) count as at its edge. That passed our mark. It gave no value for 2 more. The tests of the method as it's run here weren't blind: the calculation, and our rules for which values count, were refined after results on those cases had been seen, though nothing was fitted to them."}, "values": {"stable_charges": null, "transition_levels": null}}}, "agreement": "No functional gave this defect settled charges or levels, so there are none to compare.", "explaining_quantities": {"about": "These are for the first supercell, and the charges that came out stable, except those whose energy is only an estimate. Each functional relaxes from the last one's structure, and stops once it's predicted to gain under 8 meV more (16 in r²SCAN, after its first step), so distances may be a few hundredths of an Å off its own minimum, or still the last one's. One k-point can split bonds that should be equal, by as much as 6% for a soft centre in a narrow gap, and so a splitting of that size doesn't show a real distortion. A guest's move off its site may be false too. Orbitals are Kohn–Sham ones at the supercell's one k-point, which misses the band edges, and count from that functional's own valence-band top with no correction for the cell's charge, so they aren't transition levels. The nearest atoms needn't all be bonded.", "host_band_edges_on_r²SCAN's_structure_with_the_mean_potentials_aligned": {"r²SCAN": {"valence_band_top_eV": 0.0, "conduction_band_bottom_eV": 3.41}, "HSE06": {"valence_band_top_eV": -0.56, "conduction_band_bottom_eV": 3.61}}, "r²SCAN": {"moments_and_shares": "within VASP's atomic spheres", "nearest_atoms_of_the_replaced_atom_Å": {"O": [1.88, 1.88, 2.12, 2.12]}, "by_charge": {"+3": {"is_settled": false, "nearest_atoms_Å": {"O": [2.06, 2.06, 2.18, 2.18, 2.21, 2.22, 2.43, 2.48]}, "guest_off_its_site_Å": 0.91, "largest_move_of_a_host_atom_Å": 0.82, "the_cell's_moment_μB": 1, "moment_on_the_guest_μB": -0.02, "highest_filled_orbital": {"eV": 0.13, "percent_on_the_guest": 1}, "lowest_empty_orbital": {"eV": 1.53, "percent_on_the_guest": 0}}, "0": {"is_settled": false, "nearest_atoms_Å": {"O": [1.92, 1.93, 2.06, 2.06]}, "guest_off_its_site_Å": 0.01, "largest_move_of_a_host_atom_Å": 0.34, "the_cell's_moment_μB": 0, "highest_filled_orbital": {"eV": -0.08, "percent_on_the_guest": 1}, "lowest_empty_orbital": {"eV": 3.57, "percent_on_the_guest": 2}}, "-2": {"is_settled": false, "nearest_atoms_Å": {"O": [1.99, 1.99, 2.02, 2.09, 2.1, 2.31]}, "guest_off_its_site_Å": 0.18, "largest_move_of_a_host_atom_Å": 1.42, "the_cell's_moment_μB": 0, "highest_filled_orbital": {"eV": 1.27, "percent_on_the_guest": 1}, "lowest_empty_orbital": {"eV": 3.37, "percent_on_the_guest": 1}}}}, "HSE06": {"moments_and_shares": "Hirshfeld's and Voronoi's, in our DFT code", "nearest_atoms_of_the_replaced_atom_Å": {"O": [1.87, 1.87, 2.11, 2.11]}, "by_charge": {"+3": {"is_settled": false, "nearest_atoms_Å": {"O": [2.07, 2.08, 2.2, 2.2, 2.21, 2.22, 2.45, 2.49]}, "guest_off_its_site_Å": 0.93, "largest_move_of_a_host_atom_Å": 0.82, "the_cell's_moment_μB": 1, "moment_on_the_guest_μB": 0.0, "highest_filled_orbital": {"eV": 0.12, "percent_on_the_guest": 0}, "lowest_empty_orbital": {"eV": 2.87, "percent_on_the_guest": 1}}, "0": {"is_settled": false, "nearest_atoms_Å": {"O": [1.93, 1.93, 2.06, 2.06]}, "guest_off_its_site_Å": 0.01, "largest_move_of_a_host_atom_Å": 0.33, "the_cell's_moment_μB": 0, "highest_filled_orbital": {"eV": -0.12, "percent_on_the_guest": 1}, "lowest_empty_orbital": {"eV": 4.4, "percent_on_the_guest": 1}}, "-2": {"is_settled": false, "nearest_atoms_Å": {"O": [1.99, 2.01, 2.02, 2.1, 2.1, 2.32]}, "guest_off_its_site_Å": 0.19, "largest_move_of_a_host_atom_Å": 1.41, "the_cell's_moment_μB": 0, "highest_filled_orbital": {"eV": 1.37, "percent_on_the_guest": 0}, "lowest_empty_orbital": {"eV": 4.19, "percent_on_the_guest": 0}}}}, "DD-RSH-CAM": {"moments_and_shares": "Hirshfeld's and Voronoi's, in our DFT code", "nearest_atoms_of_the_replaced_atom_Å": {"O": [1.85, 1.85, 2.09, 2.09]}, "by_charge": {"+3": {"is_settled": false, "nearest_atoms_Å": {"O": [2.06, 2.06, 2.19, 2.19, 2.2, 2.2, 2.43, 2.49]}, "guest_off_its_site_Å": 0.94, "largest_move_of_a_host_atom_Å": 0.81, "the_cell's_moment_μB": 1, "moment_on_the_guest_μB": -0.01, "highest_filled_orbital": {"eV": 0.07, "percent_on_the_guest": 0}, "lowest_empty_orbital": {"eV": 4.26, "percent_on_the_guest": 2}}, "0": {"is_settled": false, "nearest_atoms_Å": {"O": [1.91, 1.92, 2.05, 2.05]}, "guest_off_its_site_Å": 0.01, "largest_move_of_a_host_atom_Å": 0.33, "the_cell's_moment_μB": 0, "highest_filled_orbital": {"eV": -0.18, "percent_on_the_guest": 0}, "lowest_empty_orbital": {"eV": 5.21, "percent_on_the_guest": 1}}, "-2": {"is_settled": false, "nearest_atoms_Å": {"O": [1.98, 2.0, 2.02, 2.08, 2.09, 2.32]}, "guest_off_its_site_Å": 0.2, "largest_move_of_a_host_atom_Å": 1.44, "the_cell's_moment_μB": 0, "highest_filled_orbital": {"eV": 1.39, "percent_on_the_guest": 0}, "lowest_empty_orbital": {"eV": 4.96, "percent_on_the_guest": 0}}}}}, "structure": {"host": {"relaxed_in": "r²SCAN", "relaxed_by": "our DFT code", "cell": {"a": 4.844, "c": 7.703}, "sites": [["Te", "4a", 0.0299, 0.0299, 0], ["O", "8b", 0.1388, 0.2619, 0.1841]], "starting_structure": "a measured one from the Crystallography Open Database"}, "defect_in_r²SCAN": {"supercell_vectors_Å": [[-9.689, 0.0, 0.0], [0.0, -9.689, 0.0], [-4.844, -4.844, 7.703]], "the_16_nearest_atoms_from_the_guest_by_charge_Å": {"+3, not settled": [["O", 1.79, -0.84, 0.56], ["O", -0.85, 1.79, -0.56], ["O", -0.08, -0.5, -2.13], ["O", -0.51, -0.07, 2.12], ["O", 1.64, 1.35, -0.62], ["O", 1.34, 1.65, 0.63], ["O", -0.61, -2.32, -0.41], ["O", -2.37, -0.6, 0.43], ["Te", -1.87, -2.09, -1.87], ["Te", -2.11, -1.86, 1.87], ["Te", 2.67, -1.81, 1.91], ["Te", -1.82, 2.68, -1.9], ["Te", 0.45, 0.37, 3.71], ["Te", 0.37, 0.46, -3.72], ["O", 1.17, -3.23, 1.55], ["O", -3.24, 1.18, -1.54]], "0, not settled": [["O", 1.16, 0.63, -1.4], ["O", 0.62, 1.16, 1.41], ["O", 1.38, -1.43, 0.53], ["O", -1.43, 1.38, -0.52], ["O", -0.77, -1.24, -2.16], ["O", -1.25, -0.77, 2.18], ["O", -1.3, -3.22, -0.42], ["O", -3.23, -1.3, 0.44], ["Te", 2.09, 2.38, 1.96], ["Te", 2.38, 2.1, -1.95], ["Te", -2.49, 2.09, -1.9], ["Te", 2.08, -2.49, 1.91], ["Te", -0.3, -0.24, -3.74], ["Te", -0.24, -0.3, 3.75], ["O", 1.6, 3.56, 0.55], ["O", 3.56, 1.61, -0.54]], "-2, not settled": [["O", 0.63, 1.2, 1.46], ["O", -1.43, -0.66, 1.21], ["O", 1.33, 0.68, -1.36], ["O", -1.28, 1.59, -0.46], ["O", 1.42, -1.38, 0.68], ["O", -0.69, -1.07, -1.93], ["O", -1.3, -3.21, -0.26], ["Te", -0.27, -0.16, -3.58], ["Te", -2.43, 2.22, -1.76], ["Te", 2.02, 2.32, 2.11], ["Te", 2.49, 2.19, -1.74], ["Te", -2.5, -2.09, 1.97], ["Te", 2.1, -2.43, 2.08], ["O", -1.92, 1.1, -3.19], ["O", 3.54, 1.72, -0.22], ["O", -3.76, 0.63, -1.24]]}}}, "notes": {"on all the methods": ["Charges from +4 to −2 were calculated, in a supercell of 48 atoms whose images lie 9.7 Å apart. There, at one mean-value k-point, away from Γ, VASP relaxed 27 defect structures with PBEsol, and then, with r²SCAN, the best at each charge that the defect held. A relaxation stops, often at its first step in the second functional, once it is predicted to gain under 4 meV more in the first or 8 meV in the second (16 after its first step), and that gain is counted. One that runs out of steps may have up to 50 meV left. The size correction (after Kumagai and Oba) uses a static permittivity of 19 to 24 by axis.", "An electron that might trap itself beside it wasn't sought.", "Only the nearest neighbours are listed, so longer bonds may be left out.", "Every value leaves out spin–orbit coupling, which in r²SCAN narrows the host's gap by 0.09 eV (3%). It is strong in the 5d shell of Hf, so any level or spin that involves that shell is less sure.", "The host was relaxed with its symmetry kept. On a coarser k-mesh that both codes took, VASP's gap with the supercell's PAW files differs from our DFT code's in HSE06 by +0.014 eV (+0.3%), and in DD-RSH-CAM by −0.061 eV (−1.2%). The conduction-band bottom is set by our DFT code's gap, so depths below it from VASP's cells would change by as much against VASP's own.", "DD-RSH-CAM's share of exact exchange comes from the electronic permittivity in r²SCAN, and wasn't made self-consistent. Fitted to the screening in the random-phase approximation on r²SCAN's bands, its inverse range is 1.34 Å⁻¹.", "The search can miss a lower structure. In the quickest 59 settled defects of a random sample, twelve further random starting structures at each charge that they held lowered the least energy at some Fermi level by over 0.1 eV in 8, in r²SCAN's first supercell, and by up to 1.3 eV (26% of that gap). This record's search had no such random structures.", "To scale any error here, 0.1 eV is 2.4% of this crystal's gap in HSE06. The tests and other runs of ours that the methods' notes cite mostly used earlier builds of the programs."], "on r²SCAN": ["The band edges are HSE06's, by our DFT code, 4.2 eV apart, with the top placed by VASP. Aligned by the mean electrostatic potential, HSE06's valence-band top lies 0.56 eV below r²SCAN's, and its conduction-band bottom 0.20 eV above r²SCAN's, whose gap is 3.41 eV with the supercell's settings. Unless it is said below, a deep level stays put while those edges move, so its depth changes by that edge's shift.", "The defect's levels aren't settled, since at a charge of +4 a rearrangement reached the far half of the cell. Started from the same rearrangement, the perfect supercell gains nothing that matters in PBEsol, so the rearrangement is the defect's own, and reaches too far for this cell.", "The study goes on without counting those runs of the defect, so none of the numbers below is settled. As the Fermi level rises through the gap, the defect's charge goes from +3 to 0, then −2. (+3/0) isn't settled: at a charge of +1, its electron might trap itself in so polar a crystal, and no distortion that would trap it was calculated. The charge of 0 may not be stable at all, since the state at a charge of +1 may lie lower. (0/−2) lies 2.77 eV above the valence-band top and 1.40 eV below the conduction-band bottom. It takes more than one electron at once (negative U), and there the charge −1 lies 0.23 eV higher.", "At a charge of 0, it has 4 O at 1.92 to 2.06 Å, where Te had 4 O at 1.88 to 2.13 Å. At a charge of −2, it has 6 O at 1.99 to 2.31 Å, where Te had 4 O at 1.88 to 2.13 Å, and one O atom has moved 1.4 Å towards the defect's site. At a charge of +3, with one unpaired electron and 93% of the atoms' spin on two O, it has 8 O at 2.06 to 2.48 Å, where Te had 4 O at 1.88 to 2.13 Å, and lies 0.9 Å off the site, and 2 O atoms have moved 0.8 Å towards the defect's site, and two O have formed a bond of 1.32 Å.", "Formation energy, not settled: 1.56 eV with the Fermi level in mid-gap (−0.72 eV at the valence-band top and −1.24 eV at the conduction-band bottom), under the conditions of growth that favour the defect most, with chemical potentials, counted from the elements at 0 K, of −8.58 eV for Hf and 0.00 eV for Te, in equilibrium with solid HfTe₃O₈ from the Materials Project. Where the energy is below zero, the defect would form until it had moved the Fermi level.", "At a charge of −2 the defect can capture a hole from the valence-band top, which frees 2.54 eV. Its luminescence isn't settled, since its levels aren't, so these numbers are only for information. The atoms then move, by 5.2 amu^½ Å in mass-weighted distance, and give 0.85 eV to phonons, so the emission peaks at 1.69 eV. Of that relaxation, 0.17 eV is the correction for the cell's size, mostly for the ions' polarisation beyond it. The motion and its forces are only those within the cell. By the forces that set off that motion, the phonons' mean energy is 45 meV, and so the Huang–Rhys factor is 19. That makes the band 0.46 eV wide at half its height in the cold, and 0.55 eV at 300 K. The two states' parabolas cross 0.84 eV up, which is the classical barrier to capture without light. Any error in HSE06's gap passes into these energies. This capture is at the level (−1/−2), 2.54 eV above the valence-band top and 1.63 eV below the conduction-band bottom. That isn't among the levels above, since the state at a charge of −1 misses being stable by 0.23 eV where it comes nearest. In that state, with one unpaired electron and 59% of the atoms' spin on one Te, it has 5 O at 1.96 to 2.09 Å, where Te had 4 O at 1.88 to 2.13 Å, and one O atom has moved 1.1 Å towards the defect's site.", "At a charge of +4 at least one starting structure didn't settle, or moved atoms too far out for this cell, and is left out. Where Hf has a partly filled d or f shell, its levels are less sure, since r²SCAN misplaces such a shell.", "These further numbers aren't settled. Another state at a charge of +4 isn't counted, since a rearrangement reached the far half of the cell. If it is counted, then by r²SCAN's own states, at +4, +3, +2, 0, −1 and −2, (+4/+3) lies 0.20 eV above the valence-band top, and (+3/0) lies 0.76 eV above the valence-band top. At a charge of +1 the search for a trapped hole found one that is bound by 0.53 eV, but only 23% of it lies on its leading atom. The distortion that traps the hole costs 0.76 eV, so that its light would peak at 2.87 eV. With a calculated band mass of 1 free-electron masses, a hydrogen-like model would bind the electron at a charge of +1 by roughly 0.13 eV.", "The chemical potentials rest on energies at 0 K in r²SCAN, by our DFT code, of the elements, the host and any competing phases, each relaxed within its symmetry and searched for lower magnetic states in small cells. Those phases were picked from lists of known and predicted crystals by earlier calculations and learned potentials' estimates, so one may have been missed. Unmeasured cells that seem to be only the host with a little of the guest weren't counted.", "The formation energy depends only on the difference between the two chemical potentials, and other pairs may give the same."], "on HSE06": ["The defect's levels aren't settled, since at a charge of +4 a rearrangement reached the far half of the cell. Started from the same rearrangement, the perfect supercell gains nothing that matters in PBEsol, so the rearrangement is the defect's own, and reaches too far for this cell. The study goes on without counting those runs of the defect, so none of the numbers below is settled.", "Our DFT code then relaxed the perfect cell and seven of the defect's structures in HSE06, on the same lattice. The perfect cell's atoms moved by up to 0.02 Å, which gained 0.09 eV, and the defect's structures were given the same moves beforehand. The valence-band top and the gap of 4.20 eV are HSE06's by our DFT code for the crystal's own cell, whose atoms were relaxed likewise, but on a k-mesh and with its symmetry kept. That widened the gap by 0.03 eV.", "At each structure's end our DFT code searched for a lower electronic state, with the net spin free. The atoms were held in that search, so it can miss a state that is lower only once they have moved. For the states that count it found none more than 0.03 eV lower.", "As the Fermi level rises through the gap, the defect's charge goes from +3 to 0, then −2. (+3/0) isn't settled: at a charge of +1, its electron might trap itself in so polar a crystal, and no distortion that would trap it was calculated. The charge of 0 may not be stable at all, since the state at a charge of +1 may lie lower. (0/−2) lies 2.72 eV above the valence-band top and 1.48 eV below the conduction-band bottom. It takes more than one electron at once (negative U), and there the charge −1 lies 0.28 eV higher.", "Counting from the valence-band top, the study from r²SCAN's energies, in HSE06's gap of 4.17 eV on r²SCAN's structure, has (+3/0) unsettled at 0.76 eV; (0/−2) at 2.77 eV.", "At a charge of 0, it has 4 O at 1.93 to 2.06 Å, where Te had 4 O at 1.87 to 2.12 Å. At a charge of −2, it has 6 O at 1.99 to 2.32 Å, where Te had 4 O at 1.87 to 2.12 Å, and one O atom has moved 1.4 Å towards the defect's site. At a charge of +3, with one unpaired electron and 96% of the atoms' spin on two O, it has 8 O at 2.07 to 2.49 Å, where Te had 4 O at 1.87 to 2.12 Å, and lies 0.9 Å off the site, and 2 O atoms have moved 0.8 Å towards the defect's site, and two O have formed a bond of 1.30 Å.", "The defect's own relaxation in HSE06 gained 0.03 eV at +3, 0.02 eV at +2, 0.01 eV at 0, 0.04 eV at −1 and 0.02 eV at −2.", "At a charge of −2 the defect can capture a hole from the valence-band top, which frees 2.44 eV. Its luminescence isn't settled, since its levels aren't, so these numbers are only for information. The atoms then move, by 5.4 amu^½ Å in mass-weighted distance, and give 0.93 eV to phonons, so the emission peaks at 1.51 eV. Of that relaxation, 0.19 eV is the correction for the cell's size, mostly for the ions' polarisation beyond it. The motion and its forces are only those within the cell. By the forces that set off that motion, the phonons' mean energy is 48 meV, and so the Huang–Rhys factor is 19. That makes the band 0.50 eV wide at half its height in the cold, and 0.58 eV at 300 K. The two states' parabolas cross 0.62 eV up, which is the classical barrier to capture without light. Any error in HSE06's gap passes into these energies. This capture is at the level (−1/−2), 2.44 eV above the valence-band top and 1.76 eV below the conduction-band bottom. That isn't among the levels above, since the state at a charge of −1 misses being stable by 0.28 eV where it comes nearest. In that state, with one unpaired electron and 63% of the atoms' spin on one Te, it has 5 O at 1.97 to 2.10 Å, where Te had 4 O at 1.87 to 2.12 Å, and one O atom has moved 1.2 Å towards the defect's site.", "At a charge of +4 at least one starting structure didn't settle, or moved atoms too far out for this cell, and is left out. Where Hf has a partly filled d or f shell, its levels are less sure, since its starting structures and spins come from semilocal functionals, and a hybrid too can misplace such a shell.", "These further numbers aren't settled. A state at a charge of +4 isn't counted, since in the hybrid even the atoms far from the defect moved a long way. A state at a charge of +4 isn't counted, since a rearrangement reached the far half of the cell before the hybrid's own relaxation. If they are counted, then by HSE06's own states, at +4, +3, +2, 0, −1 and −2, (+4/+3) lies 0.28 eV above the valence-band top, (+3/0) lies 0.77 eV above the valence-band top and the uncounted state at a charge of +4 misses being stable by 0.24 eV."], "on DD-RSH-CAM": ["The defect's levels aren't settled, since at a charge of +4 a rearrangement reached the far half of the cell. Started from the same rearrangement, the perfect supercell gains nothing that matters in PBEsol, so the rearrangement is the defect's own, and reaches too far for this cell. The study goes on without counting those runs of the defect, so none of the numbers below is settled.", "Our DFT code then relaxed the perfect cell and seven of the defect's structures in DD-RSH-CAM, on the same lattice. The perfect cell's atoms moved by up to 0.05 Å, which gained 0.74 eV, and the defect's structures were given the same moves beforehand. The valence-band top and the gap of 4.97 eV are DD-RSH-CAM's by our DFT code for the crystal's own cell, whose atoms were relaxed likewise, but on a k-mesh and with its symmetry kept. That widened the gap by 0.08 eV. DD-RSH-CAM's share of exact exchange falls from 100% at short range to 20% at long range, which is the inverse of the crystal's electronic permittivity, and is half way between at 0.4 Å.", "At each structure's end our DFT code searched for a lower electronic state, with the net spin free. The atoms were held in that search, so it can miss a state that is lower only once they have moved. For the states that count it found none more than 0.03 eV lower.", "As the Fermi level rises through the gap, the defect's charge goes from +3 to 0, then −2. (+3/0) isn't settled: at a charge of +1, its electron might trap itself in so polar a crystal, and no distortion that would trap it was calculated. The charge of 0 may not be stable at all, since the state at a charge of +1 may lie lower. (0/−2) lies 3.11 eV above the valence-band top and 1.86 eV below the conduction-band bottom. It takes more than one electron at once (negative U), and there the charge −1 lies 0.36 eV higher.", "Counting from the valence-band top, the study from r²SCAN's energies, in HSE06's gap of 4.2 eV, has (+3/0) unsettled at 0.76 eV; (0/−2) at 2.77 eV. That puts (0/−2) 1.40 eV below HSE06's conduction-band bottom.", "At a charge of 0, it has 4 O at 1.91 to 2.05 Å, where Te had 4 O at 1.85 to 2.10 Å. At a charge of −2, it has 6 O at 1.98 to 2.32 Å, where Te had 4 O at 1.85 to 2.10 Å, and one O atom has moved 1.4 Å towards the defect's site. At a charge of +3, with one unpaired electron and 98% of the atoms' spin on two O, it has 8 O at 2.06 to 2.49 Å, where Te had 4 O at 1.85 to 2.10 Å, and lies 0.9 Å off the site, and 2 O atoms have moved 0.8 Å towards the defect's site, and two O have formed a bond of 1.27 Å.", "The defect's own relaxation in DD-RSH-CAM gained 0.09 eV at +3, 0.09 eV at +2, 0.03 eV at 0, 0.12 eV at −1 and 0.09 eV at −2.", "At a charge of −2 the defect can capture a hole from the valence-band top, which frees 2.75 eV. Its luminescence isn't settled, since its levels aren't, so these numbers are only for information. The atoms then move, by 5.7 amu^½ Å in mass-weighted distance, and give 0.93 eV to phonons, so the emission peaks at 1.82 eV. Of that relaxation, 0.17 eV is the correction for the cell's size, mostly for the ions' polarisation beyond it. The motion and its forces are only those within the cell. By the forces that set off that motion, the phonons' mean energy is 50 meV, and so the Huang–Rhys factor is 19. That makes the band 0.51 eV wide at half its height in the cold, and 0.59 eV at 300 K. The two states' parabolas cross 0.89 eV up, which is the classical barrier to capture without light. Any error in DD-RSH-CAM's gap passes into these energies. This capture is at the level (−1/−2), 2.75 eV above the valence-band top and 2.22 eV below the conduction-band bottom. That isn't among the levels above, since the state at a charge of −1 misses being stable by 0.36 eV where it comes nearest. In that state, with one unpaired electron and 63% of the atoms' spin on one Te, it has 5 O at 1.96 to 2.09 Å, where Te had 4 O at 1.85 to 2.10 Å, and one O atom has moved 1.2 Å towards the defect's site.", "At a charge of +4 at least one starting structure didn't settle, or moved atoms too far out for this cell, and is left out. Where Hf has a partly filled d or f shell, its levels are less sure, since its starting structures and spins come from semilocal functionals, and a hybrid too can misplace such a shell.", "These further numbers aren't settled. A state at a charge of +4 isn't counted, since in the hybrid even the atoms far from the defect moved a long way. A state at a charge of +4 isn't counted, since a rearrangement reached the far half of the cell before the hybrid's own relaxation. If they are counted, then by DD-RSH-CAM's own states, at +4, +3, +2, 0, −1 and −2, (+4/+3) lies 0.62 eV above the valence-band top, (+3/0) lies 1.23 eV above the valence-band top and the uncounted state at a charge of +4 misses being stable by 0.12 eV."]}, "run_times": ["HSE06 single point, with a search for lower states, in our DFT code, 2 runs (48 atoms): 151 to 379 s each on 8 vCPUs (AMD EPYC, Intel Xeon).", "HSE06 relaxation, with a search for lower states, in our DFT code, 8 runs (48 atoms): 140 to 928 s each on 8 vCPUs (AMD EPYC, Intel Xeon).", "HSE06 band edges of the host in our DFT code (12 atoms): 13 s on 16 vCPUs (AMD EPYC).", "HSE06 relaxation of the host's own cell in our DFT code (12 atoms): 64 s on 8 vCPUs (Intel Xeon).", "HSE06 band edges of the host in our DFT code (12 atoms): 73 s on 8 vCPUs (Intel Xeon).", "DD-RSH-CAM single point, with a search for lower states, in our DFT code, 2 runs (48 atoms): 201 to 450 s each on 8 vCPUs (AMD EPYC, Intel Xeon).", "DD-RSH-CAM relaxation, with a search for lower states, in our DFT code, 8 runs (48 atoms): 189 to 1,783 s each on 8 vCPUs (AMD EPYC, Intel Xeon).", "DD-RSH-CAM band edges of the host in our DFT code (12 atoms): 32 s on 16 vCPUs (AMD EPYC).", "DD-RSH-CAM relaxation of the host's own cell in our DFT code (12 atoms): 380 s on 8 vCPUs (Intel Xeon).", "DD-RSH-CAM band edges of the host in our DFT code (12 atoms): 66 s on 8 vCPUs (AMD EPYC)."]}